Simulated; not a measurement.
{"material": "amorphous SiO₂/largely crystalline HfO₂ with an oxide layer of 75% Zr and 25% B", "family": "dipole layers between amorphous silica and largely crystalline hafnia", "design": {"dopant": "B", "codopant": "Zr", "share": 75}, "added_cations_1e14_per_cm2": {"B": 1.81, "Zr": 5.44}, "method": "Learned potentials made this structure. NEP89 quenched the two films, and PET-MAD relaxed them, and then, with every mass set to 25 u, melted the middle of the stack at 5000 K, held it at 3200 K for 4.5 ps, cooled it to 1400 K in 9 ps and then to 100 K, and relaxed it. r²SCAN at 500 eV (PAW, Γ point, dipole correction) then relaxed it for up to 12 steps, towards 0.12 eV/Å. Atoms tagged 0 stayed where the potentials put them, and those tagged 2 moved as one body. The undoped stacks' and crystalline oxides' values were calculated beforehand in the DFT code, with the same PAW files. A threshold shift is the vacuum step of a blank, which is the same stack with a layer of HfO₂, less this stack's.", "check_against_measurements": "This method missed its check: for six elements, differences between mean shifts were 0.32 V off, where 0.25 was allowed and predicting no change gives 0.44. That supports a large change's direction, and not its size. The other quantities are unchecked. No measured shift was compared for B. No measured shift was compared for Zr.", "limits": "There is no silicon channel, gate metal or fixed charge, and the layer was put at the interface by hand. The potentials have no explicit long-range electrostatics. PET-MAD's energies favour large dipoles more than r²SCAN's do, so it probably exaggerates differences between layers. The slab's free faces can set its gap. The melt's height is fixed by an assumed volume for each oxide, which the added thickness mostly repeats.", "note": "This is one small glass. Its step scatters from glass to glass by 0.6 to 1.2 V, depending on the layer, so only the mean of many is a prediction. A state's shares are as the DFT code divides it among the atoms, and another division would give other shares.", "zero_of_the_shifts": "The blank only adds HfO₂ to HfO₂, which should shift nothing, yet its vacuum step lies 0.26 ± 0.05 V from that of the stack with no layer, for an unknown cause. So the zero of these shifts is unsure by about that much, and those from the blank were mostly more negative than the measured ones. This layer's mean shift is negative from the blank and positive from the stack with no layer, so the calculation doesn't show which way it moves a threshold.", "threshold_shift_of_all_cells_V": {"mean": -0.106, "standard_error": 0.074, "cells": 128, "mean_from_the_stack_with_no_layer": 0.158}, "r2SCAN": {"vacuum_step_hafnia_less_silica_eV": -2.154, "slab_gap_eV": 4.148, "highest_filled_state_shares": {"O": 0.96, "Si": 0.03, "Hf": 0.01, "Zr": 0.0, "B": 0.0}, "lowest_empty_state_shares": {"O": 0.39, "Si": 0.0, "Hf": 0.59, "Zr": 0.01, "B": 0.0}, "threshold_shift_V": 1.009, "largest_force_left_eV_per_angstrom": 0.19, "dopants": {"B": {"effective_coordination_number": 2.97, "oxygen_bond_angstrom": 1.379, "share_of_its_oxygens_on_Si": 0.17, "share_of_its_oxygens_on_Hf": 0.67}, "Zr": {"effective_coordination_number": 4.58, "oxygen_bond_angstrom": 2.057, "share_of_its_oxygens_on_Si": 0.38, "share_of_its_oxygens_on_Hf": 0.66}}, "Si_O_Si_bridges": 40, "oxygens_on_one_Si": 16, "O_O_bonds": 0}, "structure_from_the_learned_potentials": {"cell_angstrom": [10.5, 10.5, 29.0], "elements": "O O O O O O O O O Si O O Si Si O Si Si Si O O O O O O O Si O O O O O Si O O O O O O O O O O Si Si Si O Si O O O Si O O O Si Si O O Si Si Si O Si O Si Si O O Si O Si Si O Hf O O Hf Hf Hf O O Hf Hf O O O O Hf O O O O Hf Hf Hf Hf Hf O O O O Hf Hf O O O Hf O Hf O O O Hf Hf O O Hf O O Hf O Hf O O O Hf Hf O O O O O O Hf O O O O O O O O O O O O O O Zr O Zr Zr O O O O Zr Zr O O O B B O O Zr O", "tags": "01101110110101000101001000100111001000011100110111111101000100000100111121112212122111121122111111222112222212221121222222121221111122122212111111111111111111111111111", "positions_angstrom": [[2.528, 2.356, 7.729], [2.515, 8.339, 10.796], [9.483, 0.822, 10.225], [9.384, 2.866, 5.456], [3.286, 3.112, 11.559], [3.12, 3.866, 13.91], [1.197, 9.22, 12.869], [5.701, 1.542, 8.114], [5.182, 1.762, 10.514], [2.377, 8.792, 9.239], [9.777, 0.232, 5.726], [0.027, 4.94, 12.282], [1.121, 2.605, 8.503], [2.782, 4.614, 15.312], [4.651, 5.591, 5.186], [5.046, 5.304, 8.341], [5.757, 1.38, 6.501], [10.12, 9.962, 9.632], [10.267, 6.33, 7.542], [9.17, 3.083, 11.505], [6.161, 8.542, 7.844], [0.676, 4.146, 8.346], [3.955, 9.123, 12.805], [8.3, 8.687, 6.174], [2.06, 7.514, 8.327], [2.782, 2.344, 6.11], [2.835, 0.419, 11.472], [6.246, 7.569, 5.401], [6.214, 5.723, 7.309], [9.918, 8.936, 10.903], [1.221, 9.942, 9.256], [9.218, 4.74, 11.347], [2.756, 3.814, 5.422], [6.211, 10.37, 6.027], [7.542, 2.495, 9.636], [10.495, 1.789, 7.661], [9.468, 9.701, 8.18], [2.093, 6.323, 6.017], [4.251, 1.66, 5.888], [3.821, 9.24, 8.704], [1.354, 2.196, 10.04], [5.639, 9.168, 10.468], [6.706, 8.83, 6.347], [8.045, 3.649, 6.042], [2.544, 9.373, 12.025], [1.448, 6.007, 17.671], [3.29, 5.213, 6.005], [4.768, 8.83, 15.276], [3.616, 3.72, 16.396], [4.876, 6.732, 9.216], [4.228, 3.165, 12.917], [5.482, 4.053, 9.236], [6.266, 9.833, 13.364], [9.344, 10.265, 13.239], [1.117, 7.121, 7.056], [8.383, 1.83, 10.83], [1.428, 1.684, 5.461], [7.371, 4.934, 5.214], [9.78, 4.975, 8.308], [2.153, 1.968, 11.424], [6.162, 5.963, 5.703], [6.855, 2.518, 6.066], [9.676, 9.382, 6.61], [8.59, 4.231, 7.482], [10.389, 1.69, 6.03], [5.177, 8.378, 9.117], [3.717, 4.89, 7.535], [0.492, 8.458, 6.364], [5.24, 8.617, 13.742], [9.308, 5.248, 9.822], [5.947, 2.514, 9.355], [10.092, 9.037, 12.54], [3.556, 8.997, 23.814], [5.242, 9.199, 19.316], [1.142, 8.271, 19.453], [5.234, 1.448, 17.773], [1.807, 2.596, 23.383], [1.807, 7.845, 23.381], [8.388, 8.624, 16.961], [7.058, 6.556, 23.75], [3.807, 7.472, 18.966], [3.556, 5.181, 22.283], [5.307, 7.844, 23.382], [3.488, 5.337, 20.195], [0.213, 3.022, 19.677], [5.791, 7.152, 13.412], [7.645, 9.965, 15.535], [0.06, 10.432, 22.283], [6.482, 7.541, 19.607], [9.812, 7.685, 15.583], [0.054, 3.747, 23.807], [5.305, 9.312, 21.994], [9.005, 3.859, 19.315], [5.266, 5.853, 19.39], [0.946, 9.711, 18.115], [1.73, 1.828, 19.784], [5.467, 3.248, 16.726], [6.837, 9.705, 17.87], [0.058, 6.558, 23.75], [3.558, 1.307, 23.756], [1.807, 4.061, 21.992], [5.337, 0.282, 11.739], [5.765, 10.454, 16.355], [8.809, 9.316, 21.99], [1.809, 1.334, 21.802], [8.81, 6.586, 21.796], [8.807, 2.594, 23.376], [0.058, 8.999, 23.808], [1.789, 6.47, 19.592], [7.054, 3.745, 23.803], [5.303, 1.333, 21.796], [7.058, 1.306, 23.747], [8.668, 0.377, 19.351], [8.519, 7.022, 19.79], [5.307, 6.584, 21.798], [9.007, 6.779, 17.862], [5.305, 2.595, 23.377], [8.806, 4.064, 21.989], [8.812, 1.336, 21.794], [0.056, 5.18, 22.281], [1.809, 6.583, 21.798], [7.057, 10.429, 22.281], [9.309, 4.219, 17.435], [3.557, 3.748, 23.809], [3.181, 6.17, 15.419], [7.056, 5.181, 22.281], [3.557, 10.43, 22.287], [9.61, 10.315, 17.49], [6.774, 0.046, 20.196], [3.493, 2.697, 19.944], [5.307, 6.235, 17.361], [7.875, 2.239, 19.14], [1.81, 9.309, 21.99], [8.808, 7.848, 23.378], [6.421, 4.93, 15.732], [3.556, 6.556, 23.753], [0.057, 1.306, 23.753], [5.304, 4.062, 21.987], [3.937, 0.03, 20.143], [7.057, 8.997, 23.807], [7.054, 7.231, 16.091], [10.323, 5.645, 20.085], [9.046, 5.731, 14.575], [9.535, 7.638, 13.174], [1.148, 2.064, 12.687], [8.759, 8.847, 19.222], [7.893, 5.355, 12.007], [7.373, 1.139, 11.928], [3.494, 7.698, 16.788], [4.655, 1.629, 13.184], [10.268, 5.702, 16.595], [5.249, 1.988, 19.728], [5.591, 3.872, 18.66], [1.848, 8.689, 16.687], [1.1, 4.429, 15.302], [4.383, 9.462, 17.548], [6.831, 5.494, 13.636], [0.13, 3.47, 13.62], [9.04, 2.49, 14.251], [0.089, 0.264, 20.076], [6.287, 1.778, 15.48], [9.456, 7.05, 14.402], [6.311, 6.166, 16.415], [5.538, 4.134, 13.02], [7.368, 5.204, 20.066], [7.888, 0.848, 14.028], [1.934, 0.867, 18.122]]}, "structure_after_r2SCAN": {"cell_angstrom": [10.5, 10.5, 29.0], "elements": "O O O O O O O O O Si O O Si Si O Si Si Si O O O O O O O Si O O O O O Si O O O O O O O O O O Si Si Si O Si O O O Si O O O Si Si O O Si Si Si O Si O Si Si O O Si O Si Si O Hf O O Hf Hf Hf O O Hf Hf O O O O Hf O O O O Hf Hf Hf Hf Hf O O O O Hf Hf O O O Hf O Hf O O O Hf Hf O O Hf O O Hf O Hf O O O Hf Hf O O O O O O Hf O O O O O O O O O O O O O O Zr O Zr Zr O O O O Zr Zr O O O B B O O Zr O", "tags": "01101110110101000101001000100111001000011100110111111101000100000100111121112212122111121122111111222112222212221121222222121221111122122212111111111111111111111111111", "positions_angstrom": [[2.528, 2.356, 7.729], [2.584, 8.281, 10.776], [9.506, 0.707, 10.297], [9.384, 2.866, 5.456], [3.301, 3.01, 11.476], [3.242, 3.688, 13.854], [1.286, 9.123, 12.855], [5.701, 1.542, 8.114], [5.267, 1.724, 10.536], [2.406, 8.774, 9.238], [9.777, 0.232, 5.726], [0.233, 4.739, 12.16], [1.121, 2.605, 8.503], [2.97, 4.198, 15.348], [4.651, 5.591, 5.186], [5.046, 5.304, 8.341], [5.757, 1.38, 6.501], [10.144, 9.876, 9.642], [10.267, 6.33, 7.542], [9.161, 3.012, 11.539], [6.161, 8.542, 7.844], [0.676, 4.146, 8.346], [3.991, 9.109, 12.811], [8.3, 8.687, 6.174], [2.06, 7.514, 8.327], [2.782, 2.344, 6.11], [2.847, 0.354, 11.408], [6.246, 7.569, 5.401], [6.214, 5.723, 7.309], [10.001, 8.759, 10.861], [1.239, 9.908, 9.264], [9.338, 4.656, 11.36], [2.756, 3.814, 5.422], [6.211, 10.37, 6.027], [7.587, 2.414, 9.643], [10.495, 1.789, 7.661], [9.468, 9.701, 8.18], [2.093, 6.323, 6.017], [4.251, 1.66, 5.888], [3.844, 9.232, 8.7], [1.313, 2.149, 10.027], [5.672, 9.118, 10.467], [6.706, 8.83, 6.347], [8.045, 3.649, 6.042], [2.605, 9.329, 11.99], [1.67, 5.583, 17.663], [3.29, 5.213, 6.005], [4.897, 8.478, 15.216], [3.813, 3.209, 16.341], [4.876, 6.717, 9.221], [4.281, 3.037, 12.791], [5.524, 4.038, 9.217], [6.32, 9.674, 13.375], [9.364, 9.927, 13.196], [1.117, 7.121, 7.056], [8.415, 1.751, 10.849], [1.428, 1.684, 5.461], [7.371, 4.934, 5.214], [9.78, 4.975, 8.308], [2.145, 1.887, 11.384], [6.162, 5.963, 5.703], [6.855, 2.518, 6.066], [9.676, 9.382, 6.61], [8.59, 4.231, 7.482], [10.389, 1.69, 6.03], [5.188, 8.354, 9.114], [3.717, 4.89, 7.535], [0.492, 8.458, 6.364], [5.267, 8.459, 13.632], [9.298, 5.194, 9.838], [5.989, 2.496, 9.357], [10.221, 8.782, 12.498], [3.828, 8.475, 23.761], [5.489, 8.699, 19.279], [1.512, 7.804, 19.438], [5.533, 0.974, 17.76], [2.079, 2.074, 23.331], [2.079, 7.323, 23.328], [8.647, 8.266, 16.864], [7.33, 6.034, 23.697], [4.134, 6.98, 18.894], [3.828, 4.659, 22.23], [5.579, 7.322, 23.329], [3.788, 4.861, 20.132], [0.451, 2.494, 19.681], [5.692, 7.008, 13.128], [7.833, 9.568, 15.509], [0.332, 9.91, 22.23], [6.784, 7.09, 19.683], [10.054, 7.365, 15.593], [0.326, 3.225, 23.754], [5.578, 8.79, 21.941], [9.265, 3.387, 19.302], [5.582, 5.384, 19.325], [1.138, 9.226, 18.111], [2.002, 1.331, 19.745], [5.667, 2.776, 16.656], [7.014, 9.077, 17.796], [0.33, 6.035, 23.697], [3.83, 0.785, 23.703], [2.079, 3.538, 21.939], [5.438, 0.225, 11.735], [5.967, 9.989, 16.317], [9.081, 8.793, 21.937], [2.081, 0.812, 21.749], [9.082, 6.064, 21.743], [9.079, 2.072, 23.324], [0.33, 8.477, 23.755], [2.081, 5.987, 19.558], [7.326, 3.223, 23.75], [5.576, 0.81, 21.743], [7.33, 0.783, 23.694], [8.947, -0.069, 19.358], [8.77, 6.577, 19.718], [5.579, 6.061, 21.745], [8.999, 6.307, 17.736], [5.577, 2.073, 23.324], [9.078, 3.542, 21.936], [9.084, 0.814, 21.741], [0.328, 4.658, 22.229], [2.081, 6.06, 21.745], [7.329, 9.907, 22.228], [9.569, 3.75, 17.436], [3.829, 3.226, 23.756], [3.475, 5.721, 15.531], [7.328, 4.659, 22.228], [3.829, 9.908, 22.234], [9.807, 9.925, 17.44], [7.063, -0.47, 20.134], [3.767, 2.196, 19.893], [5.819, 5.924, 17.335], [8.116, 1.767, 19.129], [2.082, 8.787, 21.937], [9.08, 7.325, 23.325], [6.517, 4.409, 15.606], [3.829, 6.034, 23.7], [0.329, 0.784, 23.7], [5.576, 3.54, 21.934], [4.2, -0.476, 20.116], [7.329, 8.475, 23.754], [7.258, 6.617, 15.529], [10.579, 5.162, 20.013], [9.766, 5.323, 14.572], [9.882, 7.326, 13.168], [1.183, 1.955, 12.674], [9.151, 8.383, 19.132], [8.104, 5.314, 12.182], [7.439, 1.026, 11.962], [3.723, 7.32, 16.764], [4.715, 1.527, 13.148], [10.484, 5.274, 16.61], [5.538, 1.528, 19.686], [5.834, 3.426, 18.578], [2.052, 8.242, 16.662], [1.324, 3.992, 15.406], [4.58, 9.055, 17.542], [6.736, 5.402, 13.56], [0.18, 3.363, 13.639], [9.158, 2.218, 14.243], [0.369, -0.244, 20.045], [6.455, 1.325, 15.432], [9.896, 6.7, 14.38], [6.579, 5.681, 16.227], [5.572, 4.033, 12.793], [7.627, 4.705, 20.031], [8.024, 0.588, 14.024], [2.16, 0.351, 18.092]]}, "run_times": ["melt and quench of 2 cells with the learned potential PET-MAD, 64 runs (167 atoms): 2,121 to 6,222 s each on 4 vCPUs (AMD EPYC, Intel Xeon).", "r²SCAN relaxation, 128 runs (167 atoms): 126 to 1,137 s each on 16 vCPUs (AMD EPYC, Intel Xeon).", "HSE06 single point, 4 runs (167 atoms): 639 to 1,405 s each on 16 vCPUs (AMD EPYC, Intel Xeon)."]}